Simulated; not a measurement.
{"formula": "Cs2NdTbTe4", "space_group": "P-3m1", "property": "relaxed structure and formation energy", "method": {"name": "r²SCAN+rVV10", "program": "our DFT code"}, "notes": ["A learned potential took the relaxation's first steps, and DFT finished it. No distortion of lower symmetry was looked for, except any that an order of spins or orbitals brings, so the crystal may be unstable against one.", "The values with spin–orbit coupling rest on a further run, with no atom moved. All the others leave it out. In our tests on six compounds, our DFT code and VASP differed by 0.01 eV per atom on average in the coupling's effect on the formation energy.", "The hull is built from a list of measured and predicted phases of these elements, in the same method. Most of those were relaxed by a learned potential and then loosely by DFT, which in a few left the potential's cell as it was.", "A label such as Te1 counts that element's sites, in the structure's order.", "The formation energy is relative to bcc Cs, double hcp Nd, hcp Tb (taken without spin, though weak 5d moments would lower that metal by about 20 meV per atom in r²SCAN with 4f frozen) and trigonal Te.", "Our list of phases has no other structure of this formula, so none was compared.", "Nd and Tb are calculated as trivalent, with their 4f electrons held in the core, so those moments and levels are left out. Their PAW files are pslibrary's, regenerated with an added f projector that was set by agreement with VASP.", "Holding 4f in the core leaves false steps in formation energy from one lanthanide to the next. The energy above the hull mostly cancels these steps. A frozen 4f shell overstates the lanthanides' contraction. In our r²SCAN tests against measured cells, insulators' volumes were typically 2% too large with Pr or Nd and 1 to 2% too small with Dy to Tm, against 0.5% too large with Y, La or Lu.", "The gap in r²SCAN+rVV10 is typically 20 to 30% too narrow, by our tests.", "With spin–orbit coupling a gap in r²SCAN+rVV10 is usually too narrow, so it needn't be nearer the real one than the gap without.", "Its values with spin–orbit coupling are our DFT code's without it, plus the changes that VASP finds in r²SCAN, since our DFT code can't add it with our PAW files that hold 4f electrons in the core."], "structure": {"cell": {"a": 4.56, "c": 17.735}, "sites": [["Cs", "2d", "1/3", "2/3", 0.2526], ["Nd", "1a", 0, 0, 0], ["Tb", "1b", 0, 0, 0.5], ["Te", "2d", "1/3", "2/3", 0.5946], ["Te", "2d", "1/3", "2/3", 0.8996]], "relaxed_in": "r²SCAN+rVV10", "before_relaxation": {"source": "a calculated one from the Open Quantum Materials Database", "space_group": "P-3m1", "cell": {"a": 4.616, "c": 17.878}, "sites": [["Cs", "2d", "1/3", "2/3", 0.2525], ["Nd", "1a", 0, 0, 0], ["Tb", "1b", 0, 0, 0.5], ["Te", "2d", "1/3", "2/3", 0.594], ["Te", "2d", "1/3", "2/3", 0.9008]]}}, "values": {"formation_energy_eV_per_atom": -1.677, "energy_above_hull_meV_per_atom": 1, "band_gap_eV": 1.53, "gap_is_direct": false, "least_direct_gap_eV": 2.2, "density_g_per_cm3": 5.61, "volume_Å3_per_atom": 39.92, "magnetic_order_without_4f_moments": "none", "formation_energy_with_spin_orbit_eV_per_atom": -1.664, "band_gap_with_spin_orbit_eV": 1.24, "least_direct_gap_with_spin_orbit_eV": 2.02, "dimensions_of_bonding": 3, "is_polar": false, "nearest_neighbours_Å": {"Tb–Te": 3.12, "Nd–Te": 3.18, "Cs–Te": 3.77}, "neighbours": {"Cs": "6 Te (3 at 3.77 and 3 at 3.78 Å) [CsTe₆ trigonal prism]", "Nd": "6 Te at 3.18 Å [NdTe₆ octahedron]", "Tb": "6 Te at 3.12 Å [TbTe₆ octahedron, angles 86 to 94°]", "Te1": "3 Tb at 3.12 Å and 3 Cs at 3.78 Å", "Te2": "3 Nd at 3.18 Å and 3 Cs at 3.77 Å"}, "lowest_mixture_of_other_formulas": [{"formula": "CsNdTe2", "space_group": "R-3m", "share_of_atoms": 0.5, "formation_energy_eV_per_atom": -1.686, "structure_is_from": "the Materials Project"}, {"formula": "CsTbTe2", "space_group": "P6_3/mmc", "share_of_atoms": 0.5, "formation_energy_eV_per_atom": -1.671, "structure_is_by_analogy": true}], "energy_above_that_mixture_meV_per_atom": 1}, "notes_on_the_results": {"notes": ["Through its 6 Te, Nd shares edges with 6 Nd. Through its 6 Te, Tb shares edges with 6 Tb. That count leaves out Cs.", "No moments survive from a start with parallel spins.", "The band gap is indirect, from Γ to M. The least direct gap lies at M.", "In VASP's r²SCAN, the gap with spin–orbit coupling is 1.28 eV, against 1.57 eV without it. Its band edges weren't searched for again with spin–orbit coupling, so its gap with that may be too wide."], "on_the_method": {"known_error": "On compounds with a large volume per atom in our tests, it missed measured formation enthalpies by 0.06 eV per atom and volumes by 1.7% on average. Its competing phases and elements may have used any of our builds. Put on one zero, their energies agreed within 0.13 meV per atom in nine of ten, but about one magnetic run in fifty ended in another state."}}, "run_times": {"relaxation_and_ground_state": ["The learned potential PET-OMat, first guess at the structure, which DFT may not use (8 atoms): 7 s on 4 vCPUs (AMD EPYC).", "Our DFT code, r²SCAN+rVV10 single point (8 atoms, 36 k-points, spin-polarised): 18 s on 4 vCPUs (Intel Xeon).", "Our DFT code, r²SCAN+rVV10 relaxation (8 atoms, 36 k-points, 5 steps): 15 s on 4 vCPUs (Intel Xeon).", "Our DFT code, r²SCAN+rVV10 relaxation (8 atoms, 144 k-points, 3 steps): 7 s on 16 vCPUs (Intel Xeon).", "Our DFT code, r²SCAN+rVV10 single point with band energies, 3 runs (8 atoms, 36 k-points): from 14 s (bands at 12 k-points) to 33 s (bands at 50 k-points) on 4 vCPUs (Intel Xeon), summing to 66 s."]}}